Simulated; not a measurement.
{"formula": "InAsO3", "space_group": "Pnma", "property": "electric field gradients and quadrupole couplings", "method": {"name": "r²SCAN", "program": "dft", "known_error": "In our tests on 74 crystals, 83 quadrupole couplings of various elements lay typically 10% from the measured ones, and within 25% four times in five, though small ones can be far off."}, "notes": ["The gradients are for atoms at rest. Vzz is the tensor's principal value of largest size. A coupling is the size of eQVzz/h, for the isotope's tabulated quadrupole moment Q (Stone, IAEA, INDC(NDS)-0833, 2021). A site's number counts its element's sites in the structure's order.", "Spin–orbit coupling is left out, which can move the gradients at and beside In. In our tests it moved some heavy elements' by next to nothing, and Bi's in Bi₂Se₃ by over half.", "The remaining notes are on the crystal's structure and ground state.", "The gap in r²SCAN is typically 20 to 30% too narrow, by our tests."], "caution": "Some of these results are doubtful; see the notes after them.", "structure": {"cell": {"a": 6.139, "b": 7.914, "c": 5.156}, "sites": [["In", "4a", 0, 0, 0], ["As", "4c", 0.0129, 0.25, 0.4782], ["O", "4c", 0.0629, 0.25, 0.8217], ["O", "8d", 0.1806, 0.076, 0.3668]], "relaxed_in": "r²SCAN", "starting_structure": "a calculated one from the Alexandria database"}, "values": {"sites": {"In": {"Vzz_1e21_V_per_m2": -6.2, "asymmetry": 0.85, "isotope": "115In", "quadrupole_coupling_size_MHz": 116, "highest_NQR_line_MHz": 18.1}, "As": {"Vzz_1e21_V_per_m2": -24.4, "asymmetry": 0.17, "Vzz_axis": "at 59° to its shortest bond (to O)", "isotope": "75As", "quadrupole_coupling_size_MHz": 184, "highest_NQR_line_MHz": 92.2}, "O1": {"Vzz_1e21_V_per_m2": -10.0, "asymmetry": 0.62, "isotope": "17O", "quadrupole_coupling_size_MHz": 6.2, "highest_NQR_line_MHz": 1.75}, "O2": {"Vzz_1e21_V_per_m2": -10.1, "asymmetry": 0.57, "isotope": "17O", "quadrupole_coupling_size_MHz": 6.23, "highest_NQR_line_MHz": 1.77}}}, "ground_state": {"method": "r²SCAN", "program": "dft", "energy_above_hull_meV_per_atom": 43, "magnetic_order": "none"}, "notes_on_the_results": {"notes": ["By Löwdin's projections, As's p orbital along the axis of Vzz holds 0.94 electrons, and the two across it 0.59 each on average. These counts move charge from anions to cations, so they compare only between sites with like neighbours, and to about 0.03 electron. In our tests such counts followed large changes of a gradient, but not always those of about 10%.", "Where the asymmetry is near 1, Vzz's sign and axis say little."]}, "run_times": {"this_property": ["r²SCAN single point with electric field gradients (20 atoms, 144 k-points): 26 s on 4 vCPUs (Intel Xeon).", "r²SCAN single point (20 atoms, 144 k-points): 34 s on 4 vCPUs (Intel Xeon).", "Together these used 4.0 vCPU-minutes."]}}